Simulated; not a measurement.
{"series": "addition to dangling bonds, as the cover of the other sites changes (reaction: SiCl₂(g) → SiCl₂*; crystal: Si; face: (001)-2×1; at the two atoms of one dimer (bare Ge and bare Ge))", "what_changes": "the cover of the other sites", "about": "These values are gathered from the members' own records, and the series may have further members that aren't given here. A pair of members is compared in the methods that have both. The methods disagree on it if two put it in opposite orders, each by more than any stated margin, and it's otherwise too close to tell if one is within that margin. Signs are counted likewise. A percentage is null where the mean size is within the margin. Agreement between methods doesn't show that they're right.", "quantities": [{"quantity": "the reaction energy, in eV", "methods_and_checks": [{"for": ["Cl", "H"], "about": "Plane-wave PAW DFT on slabs in the DFT code, with no zero-point terms. A learned potential proposed the structures, r²SCAN+rVV10 converged them, and any other method is a single point on those. This sort of step missed our check against measurements. Against the measured activation energy of acetylene's sticking on Si(001), with zero-point terms added and the lowest of our mechanisms, r²SCAN+rVV10 was 0.50 eV too low (311% of its size). On the same structures the error was 0.48 eV (302%) in HSE06-D3(BJ), 0.41 eV (255%) in rev-vdW-DF2, 0.01 eV (6%) in RPBE. An apparent activation energy of sticking is only a rough measure of the saddle's energy from the gas. RPBE has no dispersion term, so can put a state that dispersion binds, as it does a large adsorbed molecule, far too high. The methods' agreement is therefore also counted without it. A value “on a cluster” is a hybrid's on the slab, corrected to the named method on a cluster that is cut from it, and so isn't independent of that hybrid's."}, {"for": ["none"], "about": "Plane-wave PAW DFT on slabs in the DFT code, with no zero-point terms. A learned potential proposed the structures, r²SCAN+rVV10 converged them, and any other method is a single point on those. This sort of step missed our check against measurements. Against the measured activation energy of acetylene's sticking on Si(001), with zero-point terms added and the lowest of our mechanisms, r²SCAN+rVV10 was 0.50 eV too low (311% of its size). On the same structures the error was 0.48 eV (302%) in HSE06-D3(BJ), 0.41 eV (255%) in rev-vdW-DF2, 0.01 eV (6%) in RPBE. An apparent activation energy of sticking is only a rough measure of the saddle's energy from the gas. RPBE has no dispersion term, so can put a state that dispersion binds, as it does a large adsorbed molecule, far too high. The methods' agreement is therefore also counted without it."}], "members": [{"member": "Cl", "r²SCAN+rVV10": -2.28, "HSE06-D3(BJ)": -2.27, "rev-vdW-DF2": -1.71, "RPBE": -0.88, "ωB97M-V on a cluster": -1.92}, {"member": "H", "r²SCAN+rVV10": -2.49, "HSE06-D3(BJ)": -2.5, "rev-vdW-DF2": -1.96, "RPBE": -1.38, "ωB97M-V on a cluster": -2.16}, {"member": "none", "r²SCAN+rVV10": -2.26, "HSE06-D3(BJ)": -2.26, "rev-vdW-DF2": -1.74, "RPBE": -1.19}], "agreement": {"margin": 0.03, "all methods but RPBE and ωB97M-V on a cluster": {"on_each_member's_sign": {"agree": 3, "disagree": 0}, "on_each_pair's_order": {"agree": 2, "disagree": 0, "too_close_to_tell": 1}}, "all methods": {"on_each_member's_sign": {"agree": 3, "disagree": 0}, "on_each_pair's_order": {"agree": 2, "disagree": 0, "too_close_to_tell": 1}}, "HSE06-D3(BJ) against r²SCAN+rVV10": {"on_each_member's_sign": {"agree": 3, "disagree": 0}, "on_each_pair's_order": {"agree": 2, "disagree": 0, "too_close_to_tell": 1}, "mean_difference": 0.0, "mean_absolute_difference_as_percent_of_the_mean_size": 0.3, "mean_absolute_difference_in_changes_between_members_as_percent_of_their_mean_size": 8.7}, "rev-vdW-DF2 against r²SCAN+rVV10": {"on_each_member's_sign": {"agree": 3, "disagree": 0}, "on_each_pair's_order": {"agree": 2, "disagree": 0, "too_close_to_tell": 1}, "mean_difference": 0.54, "mean_absolute_difference_as_percent_of_the_mean_size": 23.0, "mean_absolute_difference_in_changes_between_members_as_percent_of_their_mean_size": 21.7}, "RPBE against r²SCAN+rVV10": {"on_each_member's_sign": {"agree": 3, "disagree": 0}, "on_each_pair's_order": {"agree": 2, "disagree": 0, "too_close_to_tell": 1}, "mean_difference": 1.19, "mean_absolute_difference_as_percent_of_the_mean_size": 50.9, "mean_absolute_difference_in_changes_between_members_as_percent_of_their_mean_size": 143.5}, "ωB97M-V on a cluster against r²SCAN+rVV10": {"on_each_member's_sign": {"agree": 2, "disagree": 0}, "on_each_pair's_order": {"agree": 1, "disagree": 0}, "mean_difference": 0.345, "mean_absolute_difference_as_percent_of_the_mean_size": 14.5, "mean_absolute_difference_in_changes_between_members_as_percent_of_their_mean_size": 14.3}}}]}